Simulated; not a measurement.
{"formula": "Ag2Al2TeSe3", "space_group": "C2", "property": "point defect", "of": {"defect": "Te vacancy"}, "method": {"name": "r²SCAN+rVV10 supercell at one k-point, searched from several starting structures in PBEsol, corrected for its size, and set against HSE06's band edges", "program": "VASP 6.6.1, with our DFT code for the band edges and the permittivity, and pydefect 0.10.1 for the correction", "known_error": "Seven anion vacancies' levels were 0.6 eV from measured ones on average; formation energies were 0.5 eV off for Schottky and Frenkel pairs, nearly all in halides, and a like calculation of neutral oxygen vacancies was 0.8 eV off."}, "notes": ["Charges from +2 to −4 were calculated, in a supercell of 48 atoms whose images lie 11.1 Å apart. There, at one mean-value k-point, away from Γ, VASP relaxed 21 defect structures with PBEsol, and then, with r²SCAN+rVV10, the best at each charge that the defect held. A relaxation stops, often at its first step in the second functional, once it is predicted to gain under 4 meV more in the first or 8 meV in the second, and that gain is counted. One that runs out of steps may have up to 50 meV left. The size correction (after Kumagai and Oba) uses a static permittivity of 8.4 to 8.9 by axis.", "The remaining notes are on the crystal's structure and ground state.", "r²SCAN+rVV10 puts Cu's and Ag's filled d levels too high, so such a compound's gap is typically 0.6 to 1.1 eV too narrow, and can close."], "caution": "Some of these results are doubtful; see the notes after them.", "structure": {"cell": {"a": 12.573, "b": 6.013, "c": 6.137, "beta": 117.71}, "sites": [["Ag", "4c", 0.133, 0, 0.873], ["Al", "4c", 0.129, 0.5251, 0.3892], ["Te", "2a", 0, 0.2886, 0], ["Se", "2b", 0, 0.7369, 0.5], ["Se", "4c", 0.2495, 0.2697, 0.7107]], "relaxed_in": "r²SCAN+rVV10", "starting_structure": "a calculated one from the Open Quantum Materials Database"}, "values": {"host_band_gap_eV": 2.19, "stable_charges": [2, 0, -1, -2], "transition_levels": [{"charges": "+2/0", "above_valence_band_eV": 0.58, "below_conduction_band_eV": 1.61}, {"charges": "0/-1", "above_valence_band_eV": 1.53, "below_conduction_band_eV": 0.67}, {"charges": "-1/-2", "above_valence_band_eV": 2.06, "below_conduction_band_eV": 0.14}], "formation_energy_with_fermi_level_at_valence_band_top_eV": {"+2": 1.14, "+1": 2.46, "0": 2.29, "-1": 3.82, "-2": 5.88}, "formation_energy_with_fermi_level_in_mid_gap_eV": 2.29, "growth_for_these_energies": {"favours_the_defect": "most", "chemical_potentials_from_elements_at_0_K_eV": {"Te": -0.25}, "in_equilibrium_with": ["the phases into which the crystal would decompose, in its place", "elemental Ag", "solid Ag₂Te from our own calculations"]}, "opposite_growth": {"chemical_potentials_from_elements_at_0_K_eV": {"Te": 0.0}, "in_equilibrium_with": ["the phases into which the crystal would decompose, in its place", "elemental Te"], "adds_to_formation_energy_eV": 0.24}, "unpaired_electrons": {"+2": 0, "0": 0, "-1": 1, "-2": 0}, "capture_of_a_carrier": {"charge_before": -1, "captures": "hole", "zero_phonon_line_eV": 1.53, "relaxation_energy_eV": 0.27, "mean_phonon_energy_meV": 23, "huang_rhys_factor": null, "classical_barrier_to_nonradiative_capture_eV": 1.47, "emission_peak_if_radiative_eV": 1.26, "emission_width_at_300_K_eV": 0.29}}, "ground_state": {"method": "r²SCAN+rVV10", "program": "our DFT code", "energy_above_hull_meV_per_atom": 29, "magnetic_order": "none"}, "notes_on_the_results": {"notes": ["Aligned by the mean electrostatic potential, HSE06's valence-band top lies 0.38 eV below r²SCAN+rVV10's, and its conduction-band bottom 0.15 eV above r²SCAN+rVV10's, whose gap is 1.66 eV with the supercell's settings. These values leave out spin–orbit coupling, which narrows the ground state's gap by 0.06 eV. Unless it is said below, a deep level stays put while those edges move, so its depth changes by that edge's shift.", "The level (+2/0) takes more than one electron at once (negative U), and there the charge +1 lies 0.74 eV higher.", "At a charge of +2, one Al atom nearby moves 1.0 Å away from the site, and then has 3 Se at 2.33 to 2.36 Å, while one other Al atom moves 0.9 Å away from the site. At a charge of 0, one Ag atom nearby moves 1.9 Å towards the site, and then has 2 Ag at 2.68 to 3.14 Å, 1 Se at 2.72 Å and 2 Al at 2.74 to 2.82 Å, while one other Ag atom moves 1.8 Å towards the site. At a charge of −1, with one unpaired electron and 51% of the atoms' spin on two Ag and two Al, one Ag atom nearby moves 2.0 Å towards the site, and then has 2 Al at 2.58 to 2.77 Å, 2 Ag at 2.74 to 3.20 Å and 1 Se at 2.89 Å, while one other Ag atom moves 1.6 Å towards the site. At a charge of −2, one Ag atom nearby moves 2.0 Å towards the site, and then has 2 Al at 2.47 to 2.74 Å and 2 Ag at 2.78 to 3.18 Å, while one other Ag atom moves 1.6 Å towards the site.", "These energies put the crystal 29 meV per atom above its competing phases of other formulas, which is within the functional's error, so it is taken as level with them, which narrows the chemical potentials' range or fixes them.", "At a charge of −1 the defect can capture a hole from the valence-band top, which frees 1.53 eV. The atoms then move, by 7.6 amu^½ Å in mass-weighted distance, and give 0.27 eV to phonons, so the emission peaks at 1.26 eV. Of that relaxation, 0.06 eV is the correction for the cell's size, mostly for the ions' polarisation beyond it. The motion and its forces are only those within the cell. By the forces that set off that motion, the phonons' mean energy is 23 meV, and so the Huang–Rhys factor is 12. That makes the band 0.19 eV wide at half its height in the cold, and 0.29 eV at 300 K. The two states' parabolas cross 1.5 eV up, which is the classical barrier to capture without light. Any error in HSE06's gap passes into these energies. Stiff modes rule the phonons' mean energy, and far softer ones the atoms' motion, so that Huang–Rhys factor can't be trusted. In our tests in GaN, this method's emission peaks were 0.15 to 0.9 eV too low.", "That near the conduction-band bottom, and at so high a charge, (−1/−2) may not lie in the gap at all, given the error of the correction for the cell's size.", "With the Fermi level at the valence-band top, the formation energy is 9.15 eV at a charge of −3 and 12.61 eV at −4. By these runs those charges are never stable, and in a larger cell the defect may not keep them.", "The level (−1/−2) lies inside r²SCAN's own conduction band, and would leave the gap if it moved with that edge to HSE06's. Only the nearest neighbours are listed, so longer bonds may be left out."]}, "run_times": {"this_property": ["Our DFT code, r²SCAN single point, 2 runs (8 atoms): 8 s (50 k-points) and 30 s (200 k-points) on 4 vCPUs.", "Our DFT code, r²SCAN single point with band energies, 2 runs (8 atoms, 50 k-points): 9 s (bands at 5 k-points) and 18 s (bands at 106 k-points) on 4 vCPUs (AMD EPYC).", "Our DFT code, HSE06 single point with band energies (8 atoms, 50 k-points, bands at 3 k-points): 92 s on 16 vCPUs (AMD EPYC).", "Our DFT code, r²SCAN single point with band energies (8 atoms, 5×5×5 k-mesh, bands at 4 k-points): 18 s on 4 vCPUs (AMD EPYC).", "Our DFT code, r²SCAN DFPT Γ-point phonons, permittivity and Born charges with their ground state (8 atoms, 75 k-points, 7×7×7 k-mesh for the density and further k-points of its own for the field's response): 78 s on 16 vCPUs (AMD EPYC).", "pydefect, finite-size charge corrections, 25 runs: 2 to 3 s each on 4 vCPUs (AMD EPYC), summing to 58 s.", "Its runs, timed or not, include those on the perfect crystal, and any on an element, but not those behind its hull of competing phases."]}}